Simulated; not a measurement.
{"material": "amorphous Zr₀.₇P₀.₃O₁.₈₄N₀.₂ on 4H-SiC", "family": "amorphous insulators on GaN and silicon carbide", "design": {"channel": "4H-SiC", "host": "Zr", "guest": "P", "share": 0.3, "nitrogen": 0.1}, "what": "one periodic stack of amorphous Zr₀.₇P₀.₃O₁.₈₄N₀.₂ and 4H-SiC(0001), with two interfaces", "formula": "Zr23C120H24N8O71P10Si120", "method": "Quenched from the melt with the learned potential PET-MAD, and partly relaxed in r²SCAN with the channel's inner planes held. The barriers use this stack's line-up, HSE06 edges for the channel, and dielectric-dependent PBE0 edges for the vibrating glass. The channel is two mirrored halves, whose backs are capped with hydrogen and face each other across a gap.", "check_against_measurements": {"summary": "Barriers for holes were compared with 18 photoemission values from three groups, mostly of simple oxides on GaN. A change of insulator within one group's values was 0.63 eV off, against 1.03 eV for predicting no change, but among the metal oxides alone it was hardly better than predicting no change. Barriers for electrons failed the same check (1.6 eV off, no better than no change), and oxynitrides, the interface's own dipole and the other properties are unchecked.", "properties": {"barrier for holes": {"bar": "missed, with an error in a change of 0.63 eV, where 0.5 was allowed and predicting no change gives 1.03", "least_change_taken_as_resolved": "0.65 eV"}}, "failed": {"barrier for electrons": "an error in a change of 1.63 eV, against a bar of 0.50 and 1.60 for predicting no change"}}, "known_limit": "Against 12 measured cases on GaN and SiC, ten of this method's conduction edges were within about 0.8 eV, as often high as low. MgO's was about 3 eV too low, and that of an oxide of Al and Ti 1.5 eV too high. So a change in the barrier for electrons between insulators was no better than predicting none.", "caveats": ["By our own rule, a cell is partly crystallised if its cations' strongest Bragg peak is over half a perfect crystal's. Glassy ones have 0.15 to 0.4 of it, and some lie between.", "The hybrid's gaps of these glasses can miss those of real films by about 2 eV either way. Silica's is 9.9 eV against a measured 8.9 (Afanas'ev and Stesmans, 2000), and MgO's barriers on GaN are 2.3 eV for holes and 0.1 for electrons, against a measured 1.2 and 2.8 (Supardan and colleagues, 2019)."], "quench_ps": 13.8, "partly_crystallised": false, "strongest_bragg_peak_of_the_cations": 0.267, "barriers_ev": {"electrons": 1.208, "holes": 1.623}, "r2scan_gap_at_one_k_point_ev": 3.008, "largest_force_left_ev_angstrom": 0.093, "structure_from_learned_potential": {"lattice_angstrom": [[9.228, 5.328, 0.0], [-9.228, 5.328, 0.0], [0.0, 0.0, 45.436]], "sites_fractional": [["Si", 0.0046, 0.5036, 0.6015], ["Si", 0.1729, 0.8405, 0.6033], ["Si", 0.9968, 0.9982, 0.605], ["Si", 0.167, 0.338, 0.6028], ["Si", 0.3344, 0.6681, 0.6046], ["Si", 0.3385, 0.1732, 0.6046], ["Si", 0.5039, 0.5044, 0.6012], ["Si", 0.6667, 0.8339, 0.6037], ["Si", 0.5059, 0.0096, 0.6029], ["Si", 0.6689, 0.337, 0.6022], ["Si", 0.8366, 0.67, 0.6017], ["Si", 0.8337, 0.1694, 0.6029], ["C", 0.1706, 0.6714, 0.5894], ["C", 0.3377, 0.0071, 0.5893], ["C", 0.1668, 0.1685, 0.5919], ["C", 0.3346, 0.5029, 0.5892], ["C", 0.5001, 0.8361, 0.591], ["C", 0.502, 0.3362, 0.5887], ["C", 0.6696, 0.6706, 0.5883], ["C", 0.8333, 0.0017, 0.5899], ["C", 0.6705, 0.1719, 0.5883], ["C", 0.8369, 0.5026, 0.5893], ["C", 0.0042, 0.8374, 0.5894], ["C", 0.0009, 0.335, 0.5887], ["Si", 0.1677, 0.6678, 0.5478], ["Si", 0.3341, 0.0016, 0.5479], ["Si", 0.1665, 0.1666, 0.5487], ["Si", 0.3332, 0.5006, 0.5476], ["Si", 0.4995, 0.8334, 0.5484], ["Si", 0.5, 0.3331, 0.5475], ["Si", 0.6672, 0.6677, 0.5473], ["Si", 0.8332, 1.0, 0.5481], ["Si", 0.6671, 0.1674, 0.5473], ["Si", 0.8339, 0.5003, 0.5475], ["Si", 0.0009, 0.8344, 0.5479], ["Si", 0.9999, 0.3332, 0.5474], ["C", 0.1667, 0.5, 0.534], ["C", 0.3333, 0.8333, 0.534], ["C", 0.1667, 1.0, 0.534], ["C", 0.3333, 0.3333, 0.534], ["C", 0.5, 0.6667, 0.534], ["C", 0.5, 0.1667, 0.534], ["C", 0.6667, 0.5, 0.534], ["C", 0.8333, 0.8333, 0.534], ["C", 0.6667, 1.0, 0.534], ["C", 0.8333, 0.3333, 0.534], ["C", 0.0, 0.6667, 0.534], ["C", 0.0, 0.1667, 0.534], ["Si", 0.1667, 0.5, 0.4923], ["Si", 0.3333, 0.8333, 0.4923], ["Si", 0.1667, 1.0, 0.4923], ["Si", 0.3333, 0.3333, 0.4923], ["Si", 0.5, 0.6667, 0.4923], ["Si", 0.5, 0.1667, 0.4923], ["Si", 0.6667, 0.5, 0.4923], ["Si", 0.8333, 0.8333, 0.4923], ["Si", 0.6667, 1.0, 0.4923], ["Si", 0.8333, 0.3333, 0.4923], ["Si", 0.0, 0.6667, 0.4923], ["Si", 0.0, 0.1667, 0.4923], ["C", 0.1667, 0.6667, 0.4784], ["C", 0.3333, 0.0, 0.4784], ["C", 0.1667, 0.1667, 0.4784], ["C", 0.3333, 0.5, 0.4784], ["C", 0.5, 0.8333, 0.4784], ["C", 0.5, 0.3333, 0.4784], ["C", 0.6667, 0.6667, 0.4784], ["C", 0.8333, 0.0, 0.4784], ["C", 0.6667, 0.1667, 0.4784], ["C", 0.8333, 0.5, 0.4784], ["C", 0.0, 0.8333, 0.4784], ["C", 0.0, 0.3333, 0.4784], ["Si", 0.1667, 0.6667, 0.4369], ["Si", 0.3333, 0.0, 0.4369], ["Si", 0.1667, 0.1667, 0.4369], ["Si", 0.3333, 0.5, 0.4369], ["Si", 0.5, 0.8333, 0.4369], ["Si", 0.5, 0.3333, 0.4369], ["Si", 0.6667, 0.6667, 0.4369], ["Si", 0.8333, 0.0, 0.4369], ["Si", 0.6667, 0.1667, 0.4369], ["Si", 0.8333, 0.5, 0.4369], ["Si", 0.0, 0.8333, 0.4369], ["Si", 0.0, 0.3333, 0.4369], ["C", 1.0, 0.5, 0.4232], ["C", 0.1667, 0.8333, 0.4232], ["C", 0.0, 0.0, 0.4232], ["C", 0.1667, 0.3333, 0.4232], ["C", 0.3333, 0.6667, 0.4232], ["C", 0.3333, 0.1667, 0.4232], ["C", 0.5, 0.5, 0.4232], ["C", 0.6667, 0.8333, 0.4232], ["C", 0.5, 1.0, 0.4232], ["C", 0.6667, 0.3333, 0.4232], ["C", 0.8333, 0.6667, 0.4232], ["C", 0.8333, 0.1667, 0.4232], ["Si", 1.0, 0.5, 0.3815], ["Si", 0.1667, 0.8333, 0.3815], ["Si", 0.0, 0.0, 0.3815], ["Si", 0.1667, 0.3333, 0.3815], ["Si", 0.3333, 0.6667, 0.3815], ["Si", 0.3333, 0.1667, 0.3815], ["Si", 0.5, 0.5, 0.3815], ["Si", 0.6667, 0.8333, 0.3815], ["Si", 0.5, 1.0, 0.3815], ["Si", 0.6667, 0.3333, 0.3815], ["Si", 0.8333, 0.6667, 0.3815], ["Si", 0.8333, 0.1667, 0.3815], ["C", 0.1667, 0.6667, 0.3676], ["C", 0.3333, 0.0, 0.3676], ["C", 0.1667, 0.1667, 0.3676], ["C", 0.3333, 0.5, 0.3676], ["C", 0.5, 0.8333, 0.3676], ["C", 0.5, 0.3333, 0.3676], ["C", 0.6667, 0.6667, 0.3676], ["C", 0.8333, 0.0, 0.3676], ["C", 0.6667, 0.1667, 0.3676], ["C", 0.8333, 0.5, 0.3676], ["C", 0.0, 0.8333, 0.3676], ["C", 0.0, 0.3333, 0.3676], ["H", 0.1667, 0.6667, 0.344], ["H", 0.3333, 0.0, 0.344], ["H", 0.1667, 0.1667, 0.344], ["H", 0.3333, 0.5, 0.344], ["H", 0.5, 0.8333, 0.344], ["H", 0.5, 0.3333, 0.344], ["H", 0.6667, 0.6667, 0.344], ["H", 0.8333, 0.0, 0.344], ["H", 0.6667, 0.1667, 0.344], ["H", 0.8333, 0.5, 0.344], ["H", 0.0, 0.8333, 0.344], ["H", 0.0, 0.3333, 0.344], ["Si", 0.9977, 0.5001, 0.9997], ["Si", 0.1693, 0.8317, 0.0014], ["Si", 0.9981, 0.0028, 0.0011], ["Si", 0.1673, 0.3388, 0.9984], ["Si", 0.3367, 0.6697, 0.9992], ["Si", 0.3314, 0.1664, 0.9995], ["Si", 0.5012, 0.5007, 0.999], ["Si", 0.6628, 0.8391, 0.999], ["Si", 0.5007, 0.0027, 0.0001], ["Si", 0.6665, 0.3374, 0.0025], ["Si", 0.8372, 0.6759, 0.0007], ["Si", 0.8327, 0.1705, 0.9991], ["C", 0.1667, 0.665, 0.0135], ["C", 0.3322, 0.0007, 0.0137], ["C", 0.1653, 0.1693, 0.0127], ["C", 0.3349, 0.5025, 0.0134], ["C", 0.4987, 0.8357, 0.0145], ["C", 0.4977, 0.3332, 0.0143], ["C", 0.6682, 0.6719, 0.0126], ["C", 0.8322, 0.0033, 0.0133], ["C", 0.6675, 0.1697, 0.0143], ["C", 0.8346, 0.507, 0.014], ["C", 0.0041, 0.8383, 0.0141], ["C", 0.9995, 0.3349, 0.0134], ["Si", 0.167, 0.6659, 0.0553], ["Si", 0.3333, 0.0002, 0.0554], ["Si", 0.1665, 0.1676, 0.055], ["Si", 0.3336, 0.5005, 0.0549], ["Si", 0.4997, 0.8333, 0.0555], ["Si", 0.4991, 0.3332, 0.0556], ["Si", 0.6665, 0.6674, 0.0549], ["Si", 0.8329, 0.0008, 0.0552], ["Si", 0.6669, 0.1668, 0.0556], ["Si", 0.8337, 0.5016, 0.0557], ["Si", 0.0008, 0.8342, 0.0559], ["Si", 0.0001, 0.3336, 0.055], ["C", 0.1667, 0.5, 0.0691], ["C", 0.3333, 0.8333, 0.0691], ["C", 0.1667, 1.0, 0.0691], ["C", 0.3333, 0.3333, 0.0691], ["C", 0.5, 0.6667, 0.0691], ["C", 0.5, 0.1667, 0.0691], ["C", 0.6667, 0.5, 0.0691], ["C", 0.8333, 0.8333, 0.0691], ["C", 0.6667, 1.0, 0.0691], ["C", 0.8333, 0.3333, 0.0691], ["C", 0.0, 0.6667, 0.0691], ["C", 0.0, 0.1667, 0.0691], ["Si", 0.1667, 0.5, 0.1108], ["Si", 0.3333, 0.8333, 0.1108], ["Si", 0.1667, 1.0, 0.1108], ["Si", 0.3333, 0.3333, 0.1108], ["Si", 0.5, 0.6667, 0.1108], ["Si", 0.5, 0.1667, 0.1108], ["Si", 0.6667, 0.5, 0.1108], ["Si", 0.8333, 0.8333, 0.1108], ["Si", 0.6667, 1.0, 0.1108], ["Si", 0.8333, 0.3333, 0.1108], ["Si", 0.0, 0.6667, 0.1108], ["Si", 0.0, 0.1667, 0.1108], ["C", 0.1667, 0.6667, 0.1247], ["C", 0.3333, 0.0, 0.1247], ["C", 0.1667, 0.1667, 0.1247], ["C", 0.3333, 0.5, 0.1247], ["C", 0.5, 0.8333, 0.1247], ["C", 0.5, 0.3333, 0.1247], ["C", 0.6667, 0.6667, 0.1247], ["C", 0.8333, 0.0, 0.1247], ["C", 0.6667, 0.1667, 0.1247], ["C", 0.8333, 0.5, 0.1247], ["C", 0.0, 0.8333, 0.1247], ["C", 0.0, 0.3333, 0.1247], ["Si", 0.1667, 0.6667, 0.1663], ["Si", 0.3333, 0.0, 0.1663], ["Si", 0.1667, 0.1667, 0.1663], ["Si", 0.3333, 0.5, 0.1663], ["Si", 0.5, 0.8333, 0.1663], ["Si", 0.5, 0.3333, 0.1663], ["Si", 0.6667, 0.6667, 0.1663], ["Si", 0.8333, 0.0, 0.1663], ["Si", 0.6667, 0.1667, 0.1663], ["Si", 0.8333, 0.5, 0.1663], ["Si", 0.0, 0.8333, 0.1663], ["Si", 0.0, 0.3333, 0.1663], ["C", 1.0, 0.5, 0.18], ["C", 0.1667, 0.8333, 0.18], ["C", 0.0, 0.0, 0.18], ["C", 0.1667, 0.3333, 0.18], ["C", 0.3333, 0.6667, 0.18], ["C", 0.3333, 0.1667, 0.18], ["C", 0.5, 0.5, 0.18], ["C", 0.6667, 0.8333, 0.18], ["C", 0.5, 1.0, 0.18], ["C", 0.6667, 0.3333, 0.18], ["C", 0.8333, 0.6667, 0.18], ["C", 0.8333, 0.1667, 0.18], ["Si", 1.0, 0.5, 0.2217], ["Si", 0.1667, 0.8333, 0.2217], ["Si", 0.0, 0.0, 0.2217], ["Si", 0.1667, 0.3333, 0.2217], ["Si", 0.3333, 0.6667, 0.2217], ["Si", 0.3333, 0.1667, 0.2217], ["Si", 0.5, 0.5, 0.2217], ["Si", 0.6667, 0.8333, 0.2217], ["Si", 0.5, 1.0, 0.2217], ["Si", 0.6667, 0.3333, 0.2217], ["Si", 0.8333, 0.6667, 0.2217], ["Si", 0.8333, 0.1667, 0.2217], ["C", 0.1667, 0.6667, 0.2355], ["C", 0.3333, 0.0, 0.2355], ["C", 0.1667, 0.1667, 0.2355], ["C", 0.3333, 0.5, 0.2355], ["C", 0.5, 0.8333, 0.2355], ["C", 0.5, 0.3333, 0.2355], ["C", 0.6667, 0.6667, 0.2355], ["C", 0.8333, 0.0, 0.2355], ["C", 0.6667, 0.1667, 0.2355], ["C", 0.8333, 0.5, 0.2355], ["C", 0.0, 0.8333, 0.2355], ["C", 0.0, 0.3333, 0.2355], ["H", 0.1667, 0.6667, 0.2591], ["H", 0.3333, 0.0, 0.2591], ["H", 0.1667, 0.1667, 0.2591], ["H", 0.3333, 0.5, 0.2591], ["H", 0.5, 0.8333, 0.2591], ["H", 0.5, 0.3333, 0.2591], ["H", 0.6667, 0.6667, 0.2591], ["H", 0.8333, 0.0, 0.2591], ["H", 0.6667, 0.1667, 0.2591], ["H", 0.8333, 0.5, 0.2591], ["H", 0.0, 0.8333, 0.2591], ["H", 0.0, 0.3333, 0.2591], ["O", 0.3311, 0.1616, 0.9636], ["O", 0.6803, 0.0847, 0.8415], ["O", 0.8356, 0.6719, 0.6374], ["O", 0.3133, 0.8862, 0.9184], ["O", 0.7112, 0.109, 0.7134], ["O", 0.5622, 0.8706, 0.8042], ["O", 0.672, 0.3455, 0.9663], ["Zr", 0.3402, 0.0002, 0.6675], ["N", 0.4678, 0.9086, 0.6907], ["O", 0.9286, 0.6527, 0.8701], ["N", 0.4429, 0.4089, 0.9075], ["O", 0.7726, 0.4496, 0.7346], ["Zr", 0.8181, 0.8065, 0.664], ["O", 0.8399, 0.3978, 0.6865], ["O", 0.3544, 0.1847, 0.6411], ["O", 0.6556, 0.7752, 0.6959], ["O", 0.1949, 0.8586, 0.6388], ["N", 0.3132, 0.6404, 0.6432], ["O", 0.5098, 0.5038, 0.6369], ["Zr", 0.2711, 0.1134, 0.8305], ["O", 0.98, 0.9861, 0.9638], ["Zr", 0.6179, 0.8726, 0.8547], ["Zr", 0.3461, 0.4965, 0.9368], ["O", 0.663, 0.8206, 0.6397], ["O", 0.4671, 0.0531, 0.7378], ["Zr", 0.8809, 0.7853, 0.8392], ["P", 0.8362, 0.5186, 0.7048], ["O", 0.919, 0.4252, 0.8973], ["O", 0.4602, 0.3156, 0.7524], ["P", 0.8308, 0.1647, 0.743], ["Zr", 0.3676, 0.4226, 0.7379], ["O", 0.2223, 0.459, 0.7667], ["Zr", 0.4301, 0.7218, 0.7742], ["O", 0.6657, 0.365, 0.8566], ["Zr", 0.6256, 0.6186, 0.904], ["O", 0.9749, 0.4881, 0.9641], ["Zr", 0.6976, 0.2008, 0.6676], ["O", 0.0722, 0.6655, 0.9159], ["P", 0.9228, 0.8519, 0.9437], ["O", 0.2617, 0.7457, 0.7596], ["O", 0.61, 0.9776, 0.8935], ["O", 0.7303, 0.5561, 0.6885], ["Zr", 0.5914, 0.1558, 0.8732], ["O", 0.4996, 0.9998, 0.9648], ["Zr", 0.144, 0.7988, 0.7869], ["O", 0.1641, 0.8072, 0.9647], ["Zr", 0.7706, 0.0701, 0.8011], ["O", 0.1491, 0.5179, 0.8479], ["O", 0.2678, 0.0299, 0.7892], ["Zr", 0.1445, 0.383, 0.8111], ["O", 0.0845, 0.8729, 0.749], ["O", 0.8283, 0.1823, 0.9628], ["O", 0.5646, 0.8839, 0.7421], ["P", 0.2778, 0.6615, 0.8382], ["O", 0.1578, 0.3609, 0.6394], ["O", 0.0682, 0.8878, 0.9256], ["O", 0.8669, 0.7151, 0.9636], ["Zr", 0.5245, 0.3862, 0.6685], ["Zr", 0.807, 0.5344, 0.7771], ["P", 0.166, 0.8164, 0.9311], ["O", 0.0102, 0.5648, 0.7709], ["O", 0.9599, 0.307, 0.7327], ["Zr", 0.5178, 0.8679, 0.934], ["O", 0.7386, 0.1837, 0.7663], ["O", 0.5151, 0.2026, 0.6853], ["O", 0.8246, 0.177, 0.6389], ["O", 0.0823, 0.9426, 0.843], ["Zr", 0.4918, 0.3042, 0.938], ["O", 0.1869, 0.2421, 0.8257], ["O", 0.5218, 0.0365, 0.6386], ["O", 0.6912, 0.7317, 0.8659], ["Zr", 0.8197, 0.3333, 0.9391], ["O", 0.9475, 0.7181, 0.804], ["O", 0.8171, 0.829, 0.9202], ["O", 0.9241, 0.8527, 0.7063], ["O", 0.1731, 0.3513, 0.9628], ["P", 0.6227, 0.3981, 0.8264], ["O", 0.656, 0.8547, 0.9637], ["O", 0.7904, 0.5434, 0.9167], ["O", 0.1436, 0.4893, 0.6855], ["P", 0.9204, 0.5701, 0.8975], ["O", 0.3425, 0.6049, 0.8138], ["P", 0.1593, 0.4996, 0.6528], ["O", 0.0278, 0.5036, 0.638], ["O", 0.6214, 0.2332, 0.9152], ["O", 0.9711, 0.975, 0.6407], ["N", 0.502, 0.4871, 0.9617], ["O", 0.7994, 0.6955, 0.7571], ["Zr", 0.1196, 0.5368, 0.7359], ["O", 0.2329, 0.7621, 0.8234], ["O", 0.9401, 0.2634, 0.809], ["O", 0.6942, 0.563, 0.8202], ["Zr", 0.4432, 0.6931, 0.6846], ["O", 0.6682, 0.3398, 0.6386], ["N", 0.4886, 0.6844, 0.9136], ["Zr", 0.3036, 0.1086, 0.7446], ["O", 0.5382, 0.6352, 0.7567], ["O", 0.3474, 0.6755, 0.963], ["P", 0.0557, 0.8308, 0.7156], ["O", 0.3969, 0.7489, 0.8601], ["O", 0.2106, 0.2167, 0.7313], ["P", 0.5372, 0.9819, 0.7213], ["O", 0.4328, 0.4718, 0.6943], ["N", 0.003, 0.6578, 0.7094], ["O", 0.6892, 0.3487, 0.8019], ["N", 0.8515, 0.0342, 0.7544], ["O", 0.3971, 0.0872, 0.8605], ["N", 0.2029, 0.9524, 0.7018], ["Zr", 0.7403, 0.8167, 0.7386], ["O", 0.3352, 0.6218, 0.7222], ["O", 0.4595, 0.3216, 0.8234], ["O", 0.8105, 0.927, 0.8267]]}, "structure_after_r2scan": {"lattice_angstrom": [[9.228, 5.328, 0.0], [-9.228, 5.328, 0.0], [0.0, 0.0, 45.436]], "sites_fractional": [["Si", 0.0022, 0.5001, 0.6013], ["Si", 0.1699, 0.8354, 0.603], ["Si", 0.9948, 0.9948, 0.605], ["Si", 0.1648, 0.3339, 0.6023], ["Si", 0.3328, 0.6641, 0.6042], ["Si", 0.3354, 0.168, 0.6046], ["Si", 0.5017, 0.5004, 0.602], ["Si", 0.6656, 0.8315, 0.6033], ["Si", 0.5033, 0.0042, 0.6029], ["Si", 0.6666, 0.3327, 0.6025], ["Si", 0.8342, 0.6665, 0.602], ["Si", 0.8322, 0.1659, 0.6026], ["C", 0.1685, 0.6676, 0.5892], ["C", 0.3355, 0.0028, 0.5894], ["C", 0.1649, 0.165, 0.5919], ["C", 0.3334, 0.4992, 0.5891], ["C", 0.4985, 0.8326, 0.5907], ["C", 0.5001, 0.3327, 0.5891], ["C", 0.6673, 0.6668, 0.5885], ["C", 0.8324, 0.9992, 0.5897], ["C", 0.6681, 0.168, 0.5885], ["C", 0.8346, 0.4993, 0.5896], ["C", 0.0019, 0.8338, 0.5895], ["C", 0.999, 0.332, 0.5885], ["Si", 0.1674, 0.6672, 0.5477], ["Si", 0.3339, 0.0009, 0.5479], ["Si", 0.1661, 0.1659, 0.5486], ["Si", 0.3333, 0.5, 0.5477], ["Si", 0.4992, 0.8327, 0.5483], ["Si", 0.4997, 0.3325, 0.5477], ["Si", 0.6668, 0.6669, 0.5475], ["Si", 0.8332, 0.9996, 0.5481], ["Si", 0.6667, 0.1668, 0.5474], ["Si", 0.8335, 0.4997, 0.5476], ["Si", 0.0004, 0.8337, 0.548], ["Si", 0.9995, 0.3327, 0.5473], ["C", 0.1667, 0.5, 0.534], ["C", 0.3333, 0.8333, 0.534], ["C", 0.1667, 1.0, 0.534], ["C", 0.3333, 0.3333, 0.534], ["C", 0.5, 0.6667, 0.534], ["C", 0.5, 0.1667, 0.534], ["C", 0.6667, 0.5, 0.534], ["C", 0.8333, 0.8333, 0.534], ["C", 0.6667, 1.0, 0.534], ["C", 0.8333, 0.3333, 0.534], ["C", 0.0, 0.6667, 0.534], ["C", 0.0, 0.1667, 0.534], ["Si", 0.1667, 0.5, 0.4923], ["Si", 0.3333, 0.8333, 0.4923], ["Si", 0.1667, 1.0, 0.4923], ["Si", 0.3333, 0.3333, 0.4923], ["Si", 0.5, 0.6667, 0.4923], ["Si", 0.5, 0.1667, 0.4923], ["Si", 0.6667, 0.5, 0.4923], ["Si", 0.8333, 0.8333, 0.4923], ["Si", 0.6667, 1.0, 0.4923], ["Si", 0.8333, 0.3333, 0.4923], ["Si", 0.0, 0.6667, 0.4923], ["Si", 0.0, 0.1667, 0.4923], ["C", 0.1667, 0.6667, 0.4784], ["C", 0.3333, 0.0, 0.4784], ["C", 0.1667, 0.1667, 0.4784], ["C", 0.3333, 0.5, 0.4784], ["C", 0.5, 0.8333, 0.4784], ["C", 0.5, 0.3333, 0.4784], ["C", 0.6667, 0.6667, 0.4784], ["C", 0.8333, 0.0, 0.4784], ["C", 0.6667, 0.1667, 0.4784], ["C", 0.8333, 0.5, 0.4784], ["C", 0.0, 0.8333, 0.4784], ["C", 0.0, 0.3333, 0.4784], ["Si", 0.1667, 0.6667, 0.4369], ["Si", 0.3333, 0.0, 0.4369], ["Si", 0.1667, 0.1667, 0.4369], ["Si", 0.3333, 0.5, 0.4369], ["Si", 0.5, 0.8333, 0.4369], ["Si", 0.5, 0.3333, 0.4369], ["Si", 0.6667, 0.6667, 0.4369], ["Si", 0.8333, 0.0, 0.4369], ["Si", 0.6667, 0.1667, 0.4369], ["Si", 0.8333, 0.5, 0.4369], ["Si", 0.0, 0.8333, 0.4369], ["Si", 0.0, 0.3333, 0.4369], ["C", 1.0, 0.5, 0.4232], ["C", 0.1667, 0.8333, 0.4232], ["C", 0.0, 0.0, 0.4232], ["C", 0.1667, 0.3333, 0.4232], ["C", 0.3333, 0.6667, 0.4232], ["C", 0.3333, 0.1667, 0.4232], ["C", 0.5, 0.5, 0.4232], ["C", 0.6667, 0.8333, 0.4232], ["C", 0.5, 1.0, 0.4232], ["C", 0.6667, 0.3333, 0.4232], ["C", 0.8333, 0.6667, 0.4232], ["C", 0.8333, 0.1667, 0.4232], ["Si", 1.0, 0.5, 0.3815], ["Si", 0.1667, 0.8333, 0.3815], ["Si", 0.0, 0.0, 0.3815], ["Si", 0.1667, 0.3333, 0.3815], ["Si", 0.3333, 0.6667, 0.3815], ["Si", 0.3333, 0.1667, 0.3815], ["Si", 0.5, 0.5, 0.3815], ["Si", 0.6667, 0.8333, 0.3815], ["Si", 0.5, 1.0, 0.3815], ["Si", 0.6667, 0.3333, 0.3815], ["Si", 0.8333, 0.6667, 0.3815], ["Si", 0.8333, 0.1667, 0.3815], ["C", 0.1667, 0.6667, 0.3676], ["C", 0.3333, 0.0, 0.3676], ["C", 0.1667, 0.1667, 0.3676], ["C", 0.3333, 0.5, 0.3676], ["C", 0.5, 0.8333, 0.3676], ["C", 0.5, 0.3333, 0.3676], ["C", 0.6667, 0.6667, 0.3676], ["C", 0.8333, 0.0, 0.3676], ["C", 0.6667, 0.1667, 0.3676], ["C", 0.8333, 0.5, 0.3676], ["C", 0.0, 0.8333, 0.3676], ["C", 0.0, 0.3333, 0.3676], ["H", 0.1667, 0.6667, 0.344], ["H", 0.3333, 0.0, 0.344], ["H", 0.1667, 0.1667, 0.344], ["H", 0.3333, 0.5, 0.344], ["H", 0.5, 0.8333, 0.344], ["H", 0.5, 0.3333, 0.344], ["H", 0.6667, 0.6667, 0.344], ["H", 0.8333, 0.0, 0.344], ["H", 0.6667, 0.1667, 0.344], ["H", 0.8333, 0.5, 0.344], ["H", 0.0, 0.8333, 0.344], ["H", 0.0, 0.3333, 0.344], ["Si", 0.9963, 0.4966, 0.9997], ["Si", 0.1679, 0.8288, 0.0014], ["Si", 0.9973, 1.0, 0.0011], ["Si", 0.166, 0.3357, 0.9987], ["Si", 0.3355, 0.6666, 0.9994], ["Si", 0.3298, 0.1628, 0.9998], ["Si", 0.5011, 0.4974, 0.999], ["Si", 0.6622, 0.8357, 0.9993], ["Si", 0.4998, 0.9998, 0.0002], ["Si", 0.666, 0.3341, 0.0025], ["Si", 0.8365, 0.673, 0.0008], ["Si", 0.8321, 0.1673, 0.9996], ["C", 0.1656, 0.6623, 0.0135], ["C", 0.3313, 0.9977, 0.0137], ["C", 0.1644, 0.1667, 0.0128], ["C", 0.3346, 0.5, 0.0134], ["C", 0.4979, 0.8331, 0.0145], ["C", 0.4973, 0.3301, 0.0143], ["C", 0.6675, 0.6689, 0.0126], ["C", 0.8318, 0.0003, 0.0134], ["C", 0.6668, 0.167, 0.0143], ["C", 0.8336, 0.5044, 0.0139], ["C", 0.0035, 0.8359, 0.0141], ["C", 0.999, 0.3325, 0.0136], ["Si", 0.1667, 0.6652, 0.0553], ["Si", 0.333, 0.9995, 0.0554], ["Si", 0.1662, 0.1669, 0.055], ["Si", 0.3336, 0.5001, 0.0549], ["Si", 0.4995, 0.8329, 0.0554], ["Si", 0.499, 0.3325, 0.0555], ["Si", 0.6663, 0.6668, 0.0549], ["Si", 0.8328, 0.0003, 0.0552], ["Si", 0.6667, 0.1662, 0.0556], ["Si", 0.8335, 0.5011, 0.0555], ["Si", 0.0008, 0.8339, 0.0558], ["Si", 1.0, 0.3332, 0.0551], ["C", 0.1667, 0.5, 0.0691], ["C", 0.3333, 0.8333, 0.0691], ["C", 0.1667, 1.0, 0.0691], ["C", 0.3333, 0.3333, 0.0691], ["C", 0.5, 0.6667, 0.0691], ["C", 0.5, 0.1667, 0.0691], ["C", 0.6667, 0.5, 0.0691], ["C", 0.8333, 0.8333, 0.0691], ["C", 0.6667, 1.0, 0.0691], ["C", 0.8333, 0.3333, 0.0691], ["C", 0.0, 0.6667, 0.0691], ["C", 0.0, 0.1667, 0.0691], ["Si", 0.1667, 0.5, 0.1108], ["Si", 0.3333, 0.8333, 0.1108], ["Si", 0.1667, 1.0, 0.1108], ["Si", 0.3333, 0.3333, 0.1108], ["Si", 0.5, 0.6667, 0.1108], ["Si", 0.5, 0.1667, 0.1108], ["Si", 0.6667, 0.5, 0.1108], ["Si", 0.8333, 0.8333, 0.1108], ["Si", 0.6667, 1.0, 0.1108], ["Si", 0.8333, 0.3333, 0.1108], ["Si", 0.0, 0.6667, 0.1108], ["Si", 0.0, 0.1667, 0.1108], ["C", 0.1667, 0.6667, 0.1247], ["C", 0.3333, 0.0, 0.1247], ["C", 0.1667, 0.1667, 0.1247], ["C", 0.3333, 0.5, 0.1247], ["C", 0.5, 0.8333, 0.1247], ["C", 0.5, 0.3333, 0.1247], ["C", 0.6667, 0.6667, 0.1247], ["C", 0.8333, 0.0, 0.1247], ["C", 0.6667, 0.1667, 0.1247], ["C", 0.8333, 0.5, 0.1247], ["C", 0.0, 0.8333, 0.1247], ["C", 0.0, 0.3333, 0.1247], ["Si", 0.1667, 0.6667, 0.1663], ["Si", 0.3333, 0.0, 0.1663], ["Si", 0.1667, 0.1667, 0.1663], ["Si", 0.3333, 0.5, 0.1663], ["Si", 0.5, 0.8333, 0.1663], ["Si", 0.5, 0.3333, 0.1663], ["Si", 0.6667, 0.6667, 0.1663], ["Si", 0.8333, 0.0, 0.1663], ["Si", 0.6667, 0.1667, 0.1663], ["Si", 0.8333, 0.5, 0.1663], ["Si", 0.0, 0.8333, 0.1663], ["Si", 0.0, 0.3333, 0.1663], ["C", 1.0, 0.5, 0.18], ["C", 0.1667, 0.8333, 0.18], ["C", 0.0, 0.0, 0.18], ["C", 0.1667, 0.3333, 0.18], ["C", 0.3333, 0.6667, 0.18], ["C", 0.3333, 0.1667, 0.18], ["C", 0.5, 0.5, 0.18], ["C", 0.6667, 0.8333, 0.18], ["C", 0.5, 1.0, 0.18], ["C", 0.6667, 0.3333, 0.18], ["C", 0.8333, 0.6667, 0.18], ["C", 0.8333, 0.1667, 0.18], ["Si", 1.0, 0.5, 0.2217], ["Si", 0.1667, 0.8333, 0.2217], ["Si", 0.0, 0.0, 0.2217], ["Si", 0.1667, 0.3333, 0.2217], ["Si", 0.3333, 0.6667, 0.2217], ["Si", 0.3333, 0.1667, 0.2217], ["Si", 0.5, 0.5, 0.2217], ["Si", 0.6667, 0.8333, 0.2217], ["Si", 0.5, 1.0, 0.2217], ["Si", 0.6667, 0.3333, 0.2217], ["Si", 0.8333, 0.6667, 0.2217], ["Si", 0.8333, 0.1667, 0.2217], ["C", 0.1667, 0.6667, 0.2355], ["C", 0.3333, 0.0, 0.2355], ["C", 0.1667, 0.1667, 0.2355], ["C", 0.3333, 0.5, 0.2355], ["C", 0.5, 0.8333, 0.2355], ["C", 0.5, 0.3333, 0.2355], ["C", 0.6667, 0.6667, 0.2355], ["C", 0.8333, 0.0, 0.2355], ["C", 0.6667, 0.1667, 0.2355], ["C", 0.8333, 0.5, 0.2355], ["C", 0.0, 0.8333, 0.2355], ["C", 0.0, 0.3333, 0.2355], ["H", 0.1667, 0.6667, 0.2591], ["H", 0.3333, 0.0, 0.2591], ["H", 0.1667, 0.1667, 0.2591], ["H", 0.3333, 0.5, 0.2591], ["H", 0.5, 0.8333, 0.2591], ["H", 0.5, 0.3333, 0.2591], ["H", 0.6667, 0.6667, 0.2591], ["H", 0.8333, 0.0, 0.2591], ["H", 0.6667, 0.1667, 0.2591], ["H", 0.8333, 0.5, 0.2591], ["H", 0.0, 0.8333, 0.2591], ["H", 0.0, 0.3333, 0.2591], ["O", 0.3274, 0.1549, 0.9639], ["O", 0.6541, 0.0529, 0.8409], ["O", 0.8309, 0.6668, 0.6379], ["O", 0.3104, 0.8793, 0.9187], ["O", 0.6955, 0.0791, 0.7125], ["O", 0.5433, 0.8384, 0.8035], ["O", 0.6706, 0.3386, 0.9662], ["Zr", 0.3318, 0.9812, 0.6678], ["N", 0.4471, 0.8774, 0.6907], ["O", 0.9237, 0.6362, 0.8697], ["N", 0.4391, 0.3975, 0.9082], ["O", 0.7624, 0.4235, 0.7344], ["Zr", 0.8134, 0.8028, 0.6634], ["O", 0.8367, 0.3792, 0.6867], ["O", 0.3483, 0.1738, 0.6412], ["O", 0.639, 0.7479, 0.6953], ["O", 0.1886, 0.8477, 0.6386], ["N", 0.3095, 0.6336, 0.6427], ["O", 0.5049, 0.4967, 0.6378], ["Zr", 0.2578, 0.0876, 0.8307], ["O", 0.9788, 0.9816, 0.9637], ["Zr", 0.6021, 0.8453, 0.8553], ["Zr", 0.3432, 0.4853, 0.937], ["O", 0.6635, 0.8202, 0.6392], ["O", 0.4552, 0.026, 0.7377], ["Zr", 0.864, 0.7587, 0.8382], ["P", 0.8252, 0.496, 0.7048], ["O", 0.9197, 0.4161, 0.8979], ["O", 0.4467, 0.2871, 0.7526], ["P", 0.8163, 0.135, 0.7422], ["Zr", 0.3509, 0.3914, 0.7381], ["O", 0.203, 0.4256, 0.7667], ["Zr", 0.4131, 0.6901, 0.7734], ["O", 0.6542, 0.3375, 0.8567], ["Zr", 0.6229, 0.6074, 0.9055], ["O", 0.9716, 0.4803, 0.9641], ["Zr", 0.6922, 0.1873, 0.6669], ["O", 0.0696, 0.6589, 0.9159], ["P", 0.921, 0.8473, 0.9438], ["O", 0.2438, 0.7156, 0.76], ["O", 0.5975, 0.9563, 0.8934], ["O", 0.7169, 0.5294, 0.689], ["Zr", 0.5746, 0.1295, 0.8739], ["O", 0.4995, 0.996, 0.9649], ["Zr", 0.1299, 0.7727, 0.7874], ["O", 0.16, 0.8009, 0.9647], ["Zr", 0.7462, 0.04, 0.8008], ["O", 0.1325, 0.4879, 0.8475], ["O", 0.2567, 0.0018, 0.7897], ["Zr", 0.1247, 0.3519, 0.8109], ["O", 0.072, 0.8479, 0.7493], ["O", 0.8271, 0.1753, 0.9633], ["O", 0.5477, 0.8534, 0.7414], ["P", 0.2624, 0.631, 0.8377], ["O", 0.153, 0.354, 0.639], ["O", 0.0658, 0.8819, 0.9255], ["O", 0.8652, 0.7106, 0.9636], ["Zr", 0.5117, 0.366, 0.6681], ["Zr", 0.7927, 0.5052, 0.7767], ["P", 0.1624, 0.8094, 0.9312], ["O", 0.9955, 0.5327, 0.7715], ["O", 0.9462, 0.2758, 0.7315], ["Zr", 0.5121, 0.8563, 0.9352], ["O", 0.7272, 0.1594, 0.7655], ["O", 0.5073, 0.1831, 0.6851], ["O", 0.8231, 0.1705, 0.6386], ["O", 0.0655, 0.9157, 0.8413], ["Zr", 0.4894, 0.2921, 0.9384], ["O", 0.1749, 0.2172, 0.8257], ["O", 0.5166, 0.0245, 0.6388], ["O", 0.6832, 0.7106, 0.8664], ["Zr", 0.8176, 0.324, 0.9394], ["O", 0.9324, 0.6869, 0.8038], ["O", 0.8147, 0.8234, 0.9204], ["O", 0.9121, 0.8296, 0.7064], ["O", 0.1705, 0.3462, 0.9631], ["P", 0.61, 0.371, 0.8267], ["O", 0.6543, 0.8474, 0.9639], ["O", 0.79, 0.533, 0.9172], ["O", 0.1478, 0.4851, 0.6848], ["P", 0.9185, 0.5591, 0.8976], ["O", 0.3241, 0.574, 0.813], ["P", 0.1556, 0.493, 0.6519], ["O", 0.024, 0.4981, 0.638], ["O", 0.6172, 0.2191, 0.9152], ["O", 0.9693, 0.9708, 0.6408], ["N", 0.5017, 0.4802, 0.9616], ["O", 0.7862, 0.6686, 0.7574], ["Zr", 0.1034, 0.5084, 0.7363], ["O", 0.2184, 0.734, 0.8238], ["O", 0.9206, 0.2263, 0.8101], ["O", 0.6783, 0.5356, 0.821], ["Zr", 0.4234, 0.6639, 0.6853], ["O", 0.6628, 0.3292, 0.6389], ["N", 0.4857, 0.6736, 0.9139], ["Zr", 0.2909, 0.0793, 0.745], ["O", 0.5237, 0.6046, 0.757], ["O", 0.3462, 0.6703, 0.9631], ["P", 0.0438, 0.8078, 0.7157], ["O", 0.3814, 0.714, 0.86], ["O", 0.195, 0.1862, 0.7322], ["P", 0.522, 0.9531, 0.7207], ["O", 0.4153, 0.4418, 0.6948], ["N", 0.9904, 0.635, 0.7102], ["O", 0.6772, 0.3225, 0.8021], ["N", 0.8328, 0.0027, 0.7538], ["O", 0.3793, 0.0639, 0.8621], ["N", 0.1922, 0.93, 0.7021], ["Zr", 0.7239, 0.7861, 0.738], ["O", 0.3214, 0.5927, 0.7243], ["O", 0.447, 0.2925, 0.8235], ["O", 0.7905, 0.8996, 0.8265]]}, "definitions": "The barrier for holes is the channel's valence edge less the insulator's, and that for electrons is the insulator's conduction edge less the channel's. By our own rule, the glass's valence edge passes over one filled level for every 20 anions, which in oxides usually puts it 0.2 to 0.7 eV under the highest, and with nitrogen can put it further. Its conduction edge passes over up to as many empty levels that are spread over fewer than ten atoms.", "run_times": ["r²SCAN and HSE06 on the channel's crystal (8 atoms): 8 s on 16 vCPUs (Intel Xeon).", "melt, quench and vibrations of the glass with PET-MAD, 6 runs (101 atoms): 895 to 1,616 s each on 4 vCPUs (AMD EPYC, Intel Xeon).", "r²SCAN relaxation of the glass in the DFT code, 6 runs (101 atoms): 253 to 1,035 s each on 16 vCPUs (Intel Xeon).", "levels of the glass in the DFT code, once with HSE06 and twice with dielectric-dependent PBE0, 6 runs (101 atoms): 325 to 473 s each on 16 vCPUs (Intel Xeon).", "melt and quench of the insulator on the channel with PET-MAD, 10 runs (280 atoms): 1,413 to 1,715 s each on 16 vCPUs (AMD EPYC).", "r²SCAN relaxation of the stack in the DFT code, 10 runs (376 atoms): 266 to 658 s each on 16 vCPUs (Intel Xeon)."]}